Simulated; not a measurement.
{"property": "core-level binding energies and their shifts (XPS)", "surface": "amorphous Si₃N₄ with 4.3 NH₂ and 4.3 NH per nm²", "species": "GaEt3 (triethylgallium), adsorbed whole. Its Ga is bonded to 1 N of the surface.", "structure_from": "r²SCAN+rVV10 in our DFT code relaxed it, after a search with a learned potential. It's the lowest structure found in which the adsorbate stays whole, and its reactions, which may lead lower, weren't searched for. In that functional it lies at -1.36 eV from the clean slab and the free adsorbate.", "slab": "The slab was cut from a glass that learned NEP potentials quenched from the melt, and that r²SCAN+rVV10 relaxed to zero stress. Its lower part is held, and the cut bonds there are capped with H. The learned PET-MAD-S 1.6 annealed both the glass and the slab's top, and r²SCAN+rVV10 then chose among several forms. Here its cell has 31 Si, 46 N, 43 H, Ga and 6 C in all, on 1.16 nm², which makes 0.86 of the added species per nm². This is one patch of 1.2 nm² of one glass, whose sites differ from each other and from other patches'. Its top has tetrahedra that share an edge, which may be unusually reactive. The clean face is metastable, as a rearranged form of a slab of 105 atoms lies about 2.9 eV lower in r²SCAN+rVV10.", "definition": "A binding energy is the energy that takes one electron out of that atom's core shell, with the other electrons relaxed and the nuclei held, as in the main line of an X-ray photoelectron spectrum (XPS). It counts from the clean face's vacuum level, with the substrate's own lines held where they are on the clean face, as spectra are aligned in practice. A measured spectrum counts from the sample's Fermi level, and so lies several eV lower, so it's the distances between the lines here, the substrate's included, that compare with one. A shift is this line less the other, so that a positive one is a higher binding energy. Its initial-state part is the change in the depth of the shell's Kohn–Sham level without a hole, and its final-state part is the rest, which is negative where the hole is better screened. Satellites, multiplets and vibrations are left out.", "method": "Plane-wave PAW DFT in VASP 6.6.1, in r²SCAN, HSE06 and PBEsol, all on that one structure, with a cutoff of 450 eV, real-space projectors, Gaussian smearing of 0.05 eV, the Γ point, and the Coulomb kernel cut off across the vacuum. The PAW files are Si_GW, N_GW, H, Ga_d and C. Each energy is the difference of two self-consistent total energies, with and without the hole (ΔSCF). The hole is spherical and has no spin, and the rest of the core is frozen. The runs have no spin. The electron leaves the slab. Our own classical correction turns the thin slab, with a hole in every cell, into a thick solid with one hole. It treats the hole as a charge in a layered dielectric (after Komsa and Pasquarello, Phys. Rev. Lett. 110, 095505, 2013), whose permittivity is the slab's own answer to a field in r²SCAN. With a hole the bands' fillings are held, with few or no empty bands, so VASP's warnings of too few bands and of their order are expected. The energy is minimised until a step gains under 3 meV, or for at most 16 steps (twice, if those still gain over 30), in PBEsol from the ground state's orbitals, and then in each other functional from the last one's. That aims at the state which grows out of the ground state, though where the hole pulls an empty level down, electrons can drift into it. Charges are Bader's, from critic2, and count the hole's own. They're only a rough guide to a shift, since a hole makes its atom's basin swell, and the border between two atoms of one element moves easily. So a species' gain of Bader electrons overstates what the hole draws from the slab, most of all where its atom is bonded to the surface. A bond here is a distance within about 0.4 Å of the sum of two covalent radii.", "scale": "The calculation gives only differences, so each functional is made to match one measured line of each element, which no shift depends on: Ga 2p3/2 at 1116.4 eV from the Fermi level in gallium (as given by the X-Ray Data Booklet), with HSE06 made to match r²SCAN on GaMe3 gas instead; C 1s at 290.84 eV in CH4 gas (as given by Wang and Chong, 2025); N 1s at 405.52 eV in NH3 gas (as given by Jana and Herbert, 2023); Si 2p3/2 at 107.1 eV in SiH4 gas (our estimate from the 107.3 eV that Ozaki et al., 2016 give for Si 2p, which we take for the doublet's centre). ", "known_errors": "Our lab check was on OH, water and small molecules on oxides, half of them on TiO₂. r²SCAN missed 14 measured shifts between two lines of one element in one sample by 0.30 eV on average, or 11% of their mean size (HSE06 by 0.31 eV and PBEsol by 0.29 eV), and by 1.1 at most, and had the right sign in 14 of the 14 of 0.2 eV or more. It missed 4 distances between lines of unlike elements by 0.34 eV on average, or 0.16% (HSE06 by 0.26 eV and PBEsol by 0.53 eV), and by 0.5 at most. That met our own marks. It had no case like this one, with such a species on this sort of substrate, so these values' errors may be larger. The scale of Ga is set in a metallic crystal, and carries over to other materials less well. On such scales r²SCAN's binding energies of gases were off from measurements by -0.1 to +0.1 eV for Sn, -1.2 to -0.3 eV for Ti, -1.1 to -0.3 eV for Cr, +0.3 to +0.4 eV for Fe and +0.2 to +0.9 eV for Co (at most 0.3%), and no other element was tested. A distance between such a line and another element's has that error too, and shifts between like compounds should be surer. On the molecules by which we chose the PAW files, r²SCAN's shifts differed on average from those of all-electron PySCF, whose whole core relaxes, by 0.04 eV for Ga (2%; 4 molecules; 0.29 eV in the final-state part alone), 0.05 eV for C (1%; 10 molecules; 0.03 eV in the final-state part alone), 0.04 eV for N (1%; 8 molecules; 0.02 eV in the final-state part alone) and 0.18 eV for Si (7%; 6 molecules; 0.11 eV in the final-state part alone). In tests on a few insulators and semiconductors, a line moved by 0.03 eV on average and 0.16 at most with the holes twice as far apart, at the same coverage (21 holes, in PBEsol); by 0.03 eV on average and 0.10 at most with a thicker slab (9 holes, in PBEsol); by 0.01 eV on average and 0.08 at most with a finer k-mesh (15 holes, in PBEsol); by 0.03 eV on average and 0.13 at most with a cutoff of 600 eV and exact projectors (9 holes, in r²SCAN). Between our thin slabs of one compound, the distance of the substrate's own lines from each other varies by up to about 0.4 eV (0.7 in SrTiO₃). No shift of a surface species from a free molecule was checked against measurements, and such a one also has the error of the face's vacuum level. The lines are for this coverage, and include the field of the species in the other cells. In three PBEsol tests outside metals, a quarter of the coverage moved a line by 0.14 to 0.37 eV, or 14 to 27% of the species' change to the vacuum level. A line also depends on its structure: bonds 0.02 Å shorter moved one molecule's Hf 4f by 0.22 eV.", "substrate": {"about": "Its own lines are of a hole on one atom near the clean slab's middle, which is only 5 Å under its outermost atoms, moved by their initial-state shifts to the mean of that element's atoms there.", "binding_energy_eV": {"Si 2p3/2": {"r²SCAN": 105.23, "HSE06": 105.27, "PBEsol": 105.11}, "N 1s": {"r²SCAN": 401.02, "HSE06": 401.07, "PBEsol": 401.17}}, "standard_deviation_of_those_atoms'_levels_in_r²SCAN_eV": {"Si": 0.29, "N": 0.36}, "electronic_permittivity_in_the_slab's_middle_in_r²SCAN": 4.1, "change_of_the_vacuum_level_from_the_clean_face's_in_r²SCAN_eV": 0.79}, "lines": [{"line": "Ga 2p3/2", "atom": "Ga1", "which_is": "Ga in GaEt3, bonded to 3 C, and to N of the surface", "atoms_like_it_with_itself": 1, "bond_lengths_ang": {"C": [2.0, 2.0, 2.0], "surface N": [2.15]}, "height_over_the_clean_face's_outermost_heavy_atom_ang": 0.8, "binding_energy_eV": {"r²SCAN": 1120.04, "HSE06": 1120.04, "PBEsol": 1119.93}, "shifts": [{"from": "free GaEt3's Ga bonded to 3 C", "eV": {"r²SCAN": -2.72, "HSE06": -2.73, "PBEsol": -2.74}, "initial-state_part_in_r²SCAN_eV": -1.59, "final-state_part_in_r²SCAN_eV": -1.13}], "in_r²SCAN": {"bader_charge_without_and_with_the_hole_e": [1.29, 1.53], "species'_gain_of_bader_electrons_with_the_hole": 0.17, "correction_for_the_hole's_images_already_included_eV": 2.75}}, {"line": "C 1s", "atom": "C2", "which_is": "C in GaEt3, bonded to 2 H, C and Ga", "atoms_like_it_with_itself": 3, "bond_lengths_ang": {"H": [1.1, 1.1], "C": [1.53], "Ga": [2.0]}, "height_over_the_clean_face's_outermost_heavy_atom_ang": 0.3, "binding_energy_eV": {"r²SCAN": 287.33, "HSE06": 287.35, "PBEsol": 287.42}, "shifts": [{"from": "free GaEt3's C bonded to 2 H, C and Ga", "eV": {"r²SCAN": -2.15, "HSE06": -2.17, "PBEsol": -2.18}, "initial-state_part_in_r²SCAN_eV": -1.03, "final-state_part_in_r²SCAN_eV": -1.12}], "in_r²SCAN": {"bader_charge_without_and_with_the_hole_e": [-0.35, -1.18], "species'_gain_of_bader_electrons_with_the_hole": 0.11, "range_of_the_like_atoms'_initial-state_shifts_from_this_one_eV": [-0.12, 0.1], "correction_for_the_hole's_images_already_included_eV": 2.67}}, {"line": "C 1s", "atom": "C3", "which_is": "C in GaEt3, bonded to 3 H and C", "atoms_like_it_with_itself": 3, "bond_lengths_ang": {"H": [1.09, 1.1, 1.1], "C": [1.53]}, "height_over_the_clean_face's_outermost_heavy_atom_ang": 2.4, "binding_energy_eV": {"r²SCAN": 288.65, "HSE06": 288.65, "PBEsol": 288.66}, "shifts": [{"from": "free GaEt3's C bonded to 3 H and C", "eV": {"r²SCAN": -1.67, "HSE06": -1.68, "PBEsol": -1.69}, "initial-state_part_in_r²SCAN_eV": -0.75, "final-state_part_in_r²SCAN_eV": -0.92}], "in_r²SCAN": {"bader_charge_without_and_with_the_hole_e": [0.01, -1.09], "species'_gain_of_bader_electrons_with_the_hole": 0.07, "range_of_the_like_atoms'_initial-state_shifts_from_this_one_eV": [-0.09, 0.02], "correction_for_the_hole's_images_already_included_eV": 2.96}}, {"line": "N 1s", "atom": "N4", "which_is": "surface N bonded to 2 H and Si, and to Ga of the species", "atoms_like_it_with_itself": 1, "bond_lengths_ang": {"H": [1.02, 1.02], "Si": [1.8], "species Ga": [2.15]}, "height_over_the_clean_face's_outermost_heavy_atom_ang": -0.8, "binding_energy_eV": {"r²SCAN": 402.93, "HSE06": 402.97, "PBEsol": 402.89}, "shifts": [{"from": "the substrate's own line", "eV": {"r²SCAN": 1.92, "HSE06": 1.9, "PBEsol": 1.73}, "initial-state_part_in_r²SCAN_eV": 1.42, "final-state_part_in_r²SCAN_eV": 0.5}], "in_r²SCAN": {"bader_charge_without_and_with_the_hole_e": [-1.6, -1.43], "correction_for_the_hole's_images_already_included_eV": 2.52}}], "agreement_of_the_functionals": {"shifts_whose_sign_they_agree_on": 4, "shifts_whose_sign_they_disagree_on": 0, "their_mean_span": "0.06 eV, or 3% of the shifts' mean size"}, "clean_face's_top_atoms'_binding_energies_in_r²SCAN_eV": ["N bonded to 2 H and Si, 1.0 Å deep: 402.50", "N bonded to H and 2 Si, 2.2 Å deep: 401.38", "N bonded to 3 Si, 3.2 Å deep: 400.43", "N bonded to 3 Si, 3.0 Å deep: 401.13"], "structure": {"about": "In Å, with z along the outward normal. The atoms with lines are numbered, and the rest of the species and the slab's nearest atoms follow.", "cell_ang": [[10.728, 0.0, 0.0], [0.593, 10.854, 0.0], [0.0, 0.0, 22.0]], "atoms": ["Ga1 0.00 0.00 0.00", "C2 1.46 1.25 -0.54", "C3 -2.56 -0.08 1.54", "N4 -1.37 -0.05 -1.66", "C 1.26 2.65 0.04", "H 2.08 3.34 -0.18", "H 0.35 3.11 -0.34", "H 1.16 2.62 1.13", "H 2.40 0.81 -0.17", "H 1.53 1.28 -1.63", "C -1.33 0.78 1.28", "H -2.29 -1.09 1.86", "H -3.22 0.34 2.32", "H -3.19 -0.19 0.65", "H -1.63 1.79 0.95", "H -0.80 0.96 2.22", "C 1.88 -1.77 1.35", "C 0.61 -1.84 0.50", "H 2.71 -1.30 0.81", "H 1.72 -1.16 2.25", "H 2.23 -2.75 1.69", "H -0.17 -2.32 1.11", "H 0.75 -2.50 -0.37", "H -1.56 0.95 -1.80", "H -2.17 -0.40 -1.14", "Si -1.36 -0.83 -3.28", "H -1.32 -3.10 -0.18", "H 2.55 -2.27 -1.24", "H 3.56 1.98 -1.32", "H -1.89 3.14 -0.98", "H 3.00 4.07 -2.21", "H -3.70 -1.87 -1.18", "H 4.05 -1.54 -1.48", "N 4.27 2.65 -1.60", "N -1.96 3.75 -1.78", "N -0.59 -2.36 -3.06", "N 0.22 2.93 -3.50", "N -0.50 0.28 -4.34", "N 2.20 1.22 -4.40", "N -3.02 -0.96 -3.80", "N 3.37 -2.20 -1.81", "N -2.08 -3.20 -0.84", "H 2.28 -1.05 -3.17", "H 4.87 2.85 -0.80", "Si 1.89 2.88 -4.02", "Si -0.67 4.30 -2.80", "N 2.44 4.21 -3.05"]}, "run_times": ["the ground state of a slab in VASP, in PBEsol and then r²SCAN and then HSE06, with its answer to a field (127 atoms): 725 s on 16 vCPUs (Intel Xeon).", "a core hole of a slab in VASP, in PBEsol and then r²SCAN and then HSE06, 4 runs (127 atoms): 441 to 693 s each on 16 vCPUs (AMD EPYC, Intel Xeon)."]}